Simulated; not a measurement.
{"material": "amorphous Zr₆₃Ti₂₄Al₁₃", "family": "amorphous metals", "design": {"base": "Zr", "second": "Ti", "second_percent": 24, "third": "Al", "third_percent": 13, "fourth": null, "fourth_percent": 0}, "nominal_atomic_percent": {"Al": 13.0, "Ti": 24.0, "Zr": 63.0}, "method": "One cell of this glass, which learned potentials quenched from the melt and DFT then relaxed. One cell's values scatter about the glass's. So fast a quench leaves more disorder than a real glass has, and the composition may really crystallise or unmix. VASP then calculated the cells in r²SCAN at one k-point, without spin. A cell counts as relaxed if no force is over 0.15 eV/Å. For the moduli, our DFT code relaxed the atoms of this cell further, to a tolerance of 0.01 eV/Å, in r²SCAN at one k-point, at VASP's volume and with spin treated as in VASP. Atoms moved by up to 0.17 Å, so the moduli are of a slightly different structure from the other values'. Our DFT code then relaxed the atoms again under each of six strains, at ±1%. A cell gives no moduli if an atom then moves by over 0.15 Å. One k-point is coarse for a metal, so a finer mesh could move the moduli either way. The moduli are Voigt's averages, an upper bound. Neighbours are counted within the mean of their solid-angle shells, and their means are over the atoms. The mean bond length averages each kind of bond's median. The formation energy is from the elements' crystals and molecules, whose runs had their own cutoff and k-meshes, with no correction.", "check_against_measurements": {"summary": "Against measurements on amorphous metals, this method's mean error, and its root-mean-square error in a change, were: density 3% high and 9% (31 cases); Young's modulus 9% low and 17% (58 cases, and 2 with no value). Over amorphous materials of all sorts, they were 1% high and 2% for 50 bond lengths, and 1% high and 13% for 53 coordination numbers. No formation energy or thermal conductivity was compared. Magnetisations were compared almost only for alloys rich in Fe, Co and Ni. The spins start parallel, so a dilute alloy can keep a moment here and really be no ferromagnet, as Co₄₅Y₅₅ did, with 0.12 T. Moduli for which DFT relaxed the atoms under strain, as here, weren't compared with measurements. In those that were, a learned potential proposed how the atoms shift, which relaxes them less fully, and so gives stiffer values. So this record's method is probably further below measured moduli, on average, than that comparison shows.", "properties": {"density": {"bar": "missed, with an error in a change of 9%, against a bar of 5.5% and 80% for predicting no change", "least_change_taken_as_resolved": "10%"}, "Young's modulus": {"bar": "unchecked", "least_change_taken_as_resolved": "22%"}}}, "atoms_in_the_cell": {"Al": 12, "Ti": 24, "Zr": 62}, "density_g_per_cm3": 5.762, "youngs_modulus_gpa": 72.305, "mean_coordination": 12.102, "mean_bond_length_angstrom": 3.088, "formation_energy_ev_per_atom": -0.004, "bulk_modulus_gpa": 95.434, "shear_modulus_gpa": 26.317, "failures": [], "structure_from_the_learned_potential": {"cubic_cell_side_angstrom": 12.72, "positions_angstrom": {"Al": [[4.875, 10.371, 6.338], [8.233, 8.555, 1.725], [3.557, 4.467, 1.489], [9.602, 11.026, 1.464], [10.759, 3.186, 5.114], [1.67, 0.091, 2.697], [10.073, 4.668, 10.898], [1.751, 4.822, 3.878], [1.164, 7.509, 3.18], [3.966, 7.923, 5.956], [1.467, 0.605, 5.373], [3.978, 12.486, 10.738]], "Ti": [[7.054, 11.641, 4.916], [5.469, 4.082, 4.212], [7.53, 10.338, 7.126], [5.703, 10.845, 9.279], [5.624, 8.174, 0.974], [1.94, 1.437, 10.526], [12.472, 6.08, 11.32], [9.544, 11.728, 11.501], [9.697, 11.841, 6.098], [0.421, 5.384, 8.664], [0.045, 3.452, 10.642], [12.103, 10.624, 12.653], [12.68, 7.797, 0.556], [5.252, 5.617, 12.547], [7.914, 12.276, 9.169], [6.2, 6.253, 5.433], [1.648, 12.284, 12.548], [0.001, 2.43, 3.36], [11.605, 0.963, 6.167], [11.419, 10.005, 10.087], [10.508, 9.795, 7.634], [5.98, 0.083, 6.985], [0.205, 11.387, 7.037], [0.672, 1.436, 8.215]], "Zr": [[5.674, 1.672, 9.276], [11.104, 5.93, 6.568], [5.999, 7.786, 8.058], [9.193, 6.899, 3.928], [6.67, 1.557, 4.301], [0.718, 3.494, 6.167], [9.149, 9.939, 4.25], [8.349, 9.302, 9.654], [1.42, 10.085, 1.888], [8.661, 1.078, 0.814], [3.188, 9.481, 8.47], [4.894, 8.023, 10.832], [3.706, 10.185, 12.349], [3.144, 12.475, 7.766], [6.955, 10.235, 12.158], [10.516, 7.158, 9.391], [4.019, 6.628, 3.393], [3.119, 2.425, 3.387], [11.026, 3.146, 0.508], [11.632, 5.46, 3.552], [6.847, 5.82, 2.242], [6.182, 3.679, 7.06], [3.853, 2.07, 6.256], [4.232, 2.624, 11.938], [8.947, 3.605, 2.65], [8.647, 7.698, 6.696], [1.992, 9.962, 5.098], [0.303, 8.412, 8.062], [4.175, 12.379, 4.363], [6.464, 8.73, 4.307], [5.514, 4.878, 9.873], [2.876, 3.437, 8.773], [12.055, 11.534, 4.101], [11.961, 0.803, 11.319], [1.381, 2.292, 0.617], [3.034, 6.638, 8.813], [4.143, 9.788, 2.839], [2.48, 5.015, 11.396], [1.291, 11.471, 9.831], [5.926, 2.624, 1.673], [9.586, 0.671, 3.701], [7.571, 3.776, 12.222], [11.297, 8.789, 2.403], [1.349, 6.706, 6.002], [3.605, 5.015, 6.138], [0.727, 5.1, 1.293], [10.901, 3.366, 8.222], [10.092, 8.723, 12.16], [8.637, 1.648, 6.895], [6.788, 11.476, 2.207], [10.751, 12.657, 8.71], [10.115, 6.071, 0.831], [8.26, 5.11, 8.673], [8.384, 4.469, 5.494], [6.546, 0.511, 11.769], [7.664, 6.863, 11.579], [4.154, 0.084, 1.165], [11.806, 8.695, 5.227], [8.872, 2.082, 10.176], [2.878, 7.361, 0.585], [11.74, 0.296, 1.481], [1.302, 8.583, 10.913]]}}, "structure_relaxed_by_dft": {"cubic_cell_side_angstrom": 12.712, "positions_angstrom": {"Al": [[4.957, 10.239, 6.377], [8.305, 8.574, 1.698], [3.264, 4.397, 1.386], [9.582, 11.0, 1.437], [10.715, 3.227, 5.122], [1.612, 0.248, 2.653], [10.067, 4.692, 10.891], [1.669, 4.758, 3.713], [1.227, 7.485, 3.105], [4.031, 7.795, 5.914], [1.451, 0.623, 5.363], [3.922, 12.458, 10.616]], "Ti": [[6.997, 11.586, 4.928], [5.684, 4.023, 4.291], [7.6, 10.479, 7.218], [5.75, 10.77, 9.313], [5.649, 8.09, 1.038], [1.86, 1.445, 10.477], [12.493, 6.193, 11.181], [9.583, 11.679, 11.464], [9.762, 11.874, 6.1], [0.529, 5.368, 8.559], [0.023, 3.513, 10.597], [12.144, 10.706, 12.66], [0.043, 7.922, 0.481], [5.336, 5.565, 0.172], [7.857, 12.343, 9.226], [6.274, 6.23, 5.415], [1.664, 12.329, 12.533], [12.642, 2.454, 3.356], [11.593, 0.978, 6.067], [11.549, 9.909, 10.095], [10.501, 9.788, 7.701], [5.915, 12.693, 7.07], [0.064, 11.343, 7.002], [0.536, 1.434, 8.221]], "Zr": [[5.625, 1.687, 9.289], [11.23, 5.964, 6.505], [6.057, 7.738, 8.04], [9.267, 7.045, 4.006], [6.433, 1.417, 4.101], [0.713, 3.462, 6.145], [9.205, 9.991, 4.223], [8.353, 9.279, 9.706], [1.5, 10.172, 1.973], [8.532, 1.046, 0.84], [3.258, 9.471, 8.479], [4.971, 7.966, 10.84], [3.796, 10.199, 12.319], [3.048, 12.422, 7.701], [6.978, 10.29, 12.128], [10.513, 7.099, 9.325], [4.132, 6.428, 3.256], [3.253, 2.421, 3.454], [10.913, 3.126, 0.559], [11.572, 5.506, 3.478], [7.156, 5.815, 2.279], [6.082, 3.818, 7.247], [3.96, 1.986, 6.233], [4.038, 2.551, 11.959], [8.882, 3.537, 2.771], [8.662, 7.847, 6.655], [2.015, 9.817, 5.156], [0.36, 8.365, 8.013], [3.963, 12.15, 4.353], [6.482, 8.665, 4.317], [5.449, 4.764, 10.217], [2.937, 3.405, 8.753], [12.122, 11.528, 4.069], [11.88, 0.844, 11.323], [1.186, 2.313, 0.631], [3.125, 6.609, 8.718], [4.167, 9.635, 2.725], [2.427, 5.009, 11.313], [1.214, 11.521, 9.782], [5.827, 2.814, 1.645], [9.522, 0.668, 3.722], [7.672, 3.756, 12.333], [11.388, 8.832, 2.372], [1.394, 6.638, 5.915], [3.57, 4.88, 6.036], [0.554, 5.213, 1.145], [10.811, 3.444, 8.169], [10.156, 8.753, 12.12], [8.424, 1.666, 6.766], [6.765, 11.366, 2.226], [10.687, 12.626, 8.713], [10.191, 6.143, 0.808], [8.113, 5.183, 8.864], [8.487, 4.648, 5.762], [6.42, 0.574, 11.765], [7.728, 6.854, 11.7], [4.199, 0.097, 1.24], [11.838, 8.727, 5.243], [8.836, 2.12, 10.174], [2.911, 7.37, 0.479], [11.647, 0.322, 1.52], [1.439, 8.655, 10.832]]}}, "run_times": ["tight r²SCAN relaxation in our DFT code, 6 runs (98 to 105 atoms): 39 to 135 s each on 16 vCPUs (AMD EPYC, Intel Xeon).", "r²SCAN relaxations in our DFT code at a strain of each sign, 20 runs (98 to 105 atoms): 56 to 230 s each on 16 vCPUs (AMD EPYC, Intel Xeon)."]}